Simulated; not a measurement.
{"series": "Fluorite oxides with 4 W on cation sites and 2 cation vacancies, in a cell of 32 formula units, stress-free", "what_changes": "the host", "about": "These values are gathered from the members' own records, and the series may have further members that aren't given here. A pair of members is compared in the methods that have both. The methods disagree on it if two put it in opposite orders, each by more than any stated margin, and it's otherwise too close to tell if one is within that margin. Signs are counted likewise. A percentage is null where the mean size is within the margin. Agreement between methods doesn't show that they're right.", "quantities": [{"quantity": "the monoclinic (P2₁/c) phase's energy over the polar phase's, in meV per formula unit", "methods_and_checks": ["DFT, from structures that the learned potential PET-MAD proposed. Each semilocal functional has its own relaxations, and any other method is a single point on those of r²SCAN+rVV10. The nearest checks against measurements follow, for r²SCAN+rVV10. The tetragonal phase's energy over the monoclinic's at 0 K, against the heats of that change in hot HfO2 and ZrO2: 28% too high on 2 values (mark 30%); the change is 98% off. This missed our marks. Whether the dopants with which one lab found a high remanent polarisation (Y, La, Sr, Ba, Nd, Sm and Er) favour polar over monoclinic HfO2, at 6.25%, more than those with a low one (Al, Ga, In, Mg, Co and Ni): 42 of 42 pairs go the right way. This met our marks. The order within either group wasn't tested. Which way HfO2's phases move with more Y, Sr, Ba, Mg or Ce, against experiment: 5 of 6 go the right way. This met our marks. The wrong one is Mg's."], "members": [{"member": "Hf0.5Zr0.5O2", "note": "Its own record lists a doubt. The cell that is listed as the polar phase is strongly distorted, and lies 25% of the way to the monoclinic phase.", "r²SCAN": -56.8, "PBEsol": -71.0, "LDA": -77.3, "HSE06": -61.2}, {"member": "HfO2", "r²SCAN+rVV10": -47.7, "r²SCAN": -59.2, "PBEsol": -66.4, "LDA": -62.4, "HSE06": -67.0}]}, {"quantity": "the tetragonal (P4₂/nmc) phase's energy over the polar phase's, in meV per formula unit", "methods_and_checks": ["DFT, from structures that the learned potential PET-MAD proposed. Each semilocal functional has its own relaxations, and any other method is a single point on those of r²SCAN+rVV10. The nearest checks against measurements follow, for r²SCAN+rVV10. The tetragonal phase's energy over the monoclinic's at 0 K, against the heats of that change in hot HfO2 and ZrO2: 28% too high on 2 values (mark 30%); the change is 98% off. This missed our marks. Whether the dopants with which one lab found a high remanent polarisation (Y, La, Sr, Ba, Nd, Sm and Er) favour polar over monoclinic HfO2, at 6.25%, more than those with a low one (Al, Ga, In, Mg, Co and Ni): 42 of 42 pairs go the right way. This met our marks. The order within either group wasn't tested. Which way HfO2's phases move with more Y, Sr, Ba, Mg or Ce, against experiment: 5 of 6 go the right way. This met our marks. The wrong one is Mg's."], "members": [{"member": "Hf0.5Zr0.5O2", "note": "Its own record lists a doubt. The cell that is listed as the polar phase is strongly distorted, and lies 25% of the way to the monoclinic phase. The cell that is listed as tetragonal is so only on average. It has distorted with the cell's own period, and only 54% of the Hf and Zr that could have eight bonds keep them. An undistorted tetragonal phase would lie higher.", "r²SCAN": 9.5, "PBEsol": -4.6, "LDA": -25.7, "HSE06": 12.4}, {"member": "HfO2", "note": "Its own record lists a doubt. The cell that is listed as tetragonal is so only on average. It has distorted with the cell's own period, and only 46% of the Hf and Zr that could have eight bonds keep them. An undistorted tetragonal phase would lie higher. In PBEsol, the tetragonal phase distorted past our own limits for counting it as that phase. In LDA, the tetragonal phase distorted past our own limits for counting it as that phase.", "r²SCAN+rVV10": 18.1, "r²SCAN": 20.7, "HSE06": 13.3}]}, {"quantity": "the polar phase's gap, in eV", "methods_and_checks": ["DFT, from structures that the learned potential PET-MAD proposed. Each semilocal functional has its own relaxations, and any other method is a single point on those of r²SCAN+rVV10. The gap counts a defect's level. The nearest checks against measurements follow. The HSE06 gap, against a film of Hf0.5Zr0.5O2: 6% too high on 1 value (mark 10%). This met our marks."], "members": [{"member": "Hf0.5Zr0.5O2", "note": "Its own record lists a doubt. The cell that is listed as the polar phase is strongly distorted, and lies 25% of the way to the monoclinic phase.", "r²SCAN+rVV10": 2.85, "r²SCAN": 2.91, "PBEsol": 2.51, "LDA": 2.4, "HSE06": 3.89}, {"member": "HfO2", "r²SCAN+rVV10": 3.19, "r²SCAN": 3.23, "PBEsol": 2.8, "LDA": 2.69, "HSE06": 4.26}], "agreement": {"margin": 0.03, "all methods": {"on_each_member's_sign": {"agree": 2, "disagree": 0}, "on_each_pair's_order": {"agree": 1, "disagree": 0}}, "r²SCAN against r²SCAN+rVV10": {"on_each_member's_sign": {"agree": 2, "disagree": 0}, "on_each_pair's_order": {"agree": 1, "disagree": 0}, "mean_difference": 0.05, "mean_absolute_difference_as_percent_of_the_mean_size": 1.7, "mean_absolute_difference_in_changes_between_members_as_percent_of_their_mean_size": 5.9}, "PBEsol against r²SCAN+rVV10": {"on_each_member's_sign": {"agree": 2, "disagree": 0}, "on_each_pair's_order": {"agree": 1, "disagree": 0}, "mean_difference": -0.365, "mean_absolute_difference_as_percent_of_the_mean_size": 12.1, "mean_absolute_difference_in_changes_between_members_as_percent_of_their_mean_size": 14.7}, "LDA against r²SCAN+rVV10": {"on_each_member's_sign": {"agree": 2, "disagree": 0}, "on_each_pair's_order": {"agree": 1, "disagree": 0}, "mean_difference": -0.475, "mean_absolute_difference_as_percent_of_the_mean_size": 15.7, "mean_absolute_difference_in_changes_between_members_as_percent_of_their_mean_size": 14.7}, "HSE06 against r²SCAN+rVV10": {"on_each_member's_sign": {"agree": 2, "disagree": 0}, "on_each_pair's_order": {"agree": 1, "disagree": 0}, "mean_difference": 1.05, "mean_absolute_difference_as_percent_of_the_mean_size": 34.9, "mean_absolute_difference_in_changes_between_members_as_percent_of_their_mean_size": 8.8}}}, {"quantity": "the barrier to uniform reversal by the tetragonal structure, in meV per formula unit", "methods_and_checks": ["DFT, from structures that the learned potential PET-MAD proposed. Each semilocal functional has its own relaxations, and any other method is a single point on those of r²SCAN+rVV10. A barrier is its top over the starting state, so it leaves out the larger climb from any lower structure on the way. Barriers have no measured values. The nearest checks against measurements follow, for r²SCAN+rVV10. The steepest slope of a uniform reversal's energy against its polarisation, on the route where it's least, against the coercive fields along c of (111) HfO2 films with Ce, Y or Zr: 7.7 times as large on 5 values (mark 50%). This missed our marks. Films switch by nuclei and moving walls."], "members": [{"member": "Hf0.5Zr0.5O2", "note": "Its own record lists a doubt. The cell that is listed as the polar phase is strongly distorted, and lies 25% of the way to the monoclinic phase.", "r²SCAN": 92.6, "PBEsol": 62.1, "LDA": 43.7, "HSE06": 85.0}, {"member": "HfO2", "r²SCAN+rVV10": 99.7, "r²SCAN": 94.2, "PBEsol": 90.9, "LDA": 89.6, "HSE06": 93.9}]}, {"quantity": "the barrier on the lowest free path found, in meV per formula unit", "methods_and_checks": ["DFT, from structures that the learned potential PET-MAD proposed. Each semilocal functional has its own relaxations, and any other method is a single point on those of r²SCAN+rVV10. A barrier is its top over the starting state, so it leaves out the larger climb from any lower structure on the way. On a free path the rows of atoms needn't reverse in step, so its barrier depends on the cell's size. The main method is r²SCAN+rVV10. The other methods have only the saddle that is highest in the main one. Barriers have no measured values. The nearest checks against measurements follow, for r²SCAN+rVV10. The steepest slope of a uniform reversal's energy against its polarisation, on the route where it's least, against the coercive fields along c of (111) HfO2 films with Ce, Y or Zr: 7.7 times as large on 5 values (mark 50%). This missed our marks. Films switch by nuclei and moving walls."], "members": [{"member": "Hf0.5Zr0.5O2", "note": "Its own record lists a doubt. The cell that is listed as the polar phase is strongly distorted, and lies 25% of the way to the monoclinic phase. In r²SCAN no saddle was found near the free path's top, so it has no value there.", "PBEsol": 40.5, "LDA": 24.9, "HSE06": 57.6}, {"member": "HfO2", "note": "Not every route had a reversed state to search towards. Its own record lists a doubt. In LDA no saddle was found near the free path's top, so it has no value there. In PET-MAD the free path passes through a structure 29 meV per formula unit below both polar states. The barrier that is given counts from the start, and the climb out of that structure is larger. The structure found as the free path's top lies no higher than an end of its path in HSE06 (-4.9 meV per formula unit), so it's no top there, and isn't given as a barrier. The free path's top lies at 0.20 eV a cell in PET-MAD and 0.71 in r²SCAN+rVV10, where an atom has moved 0.23 Å from the path. So the search is a poor guide here, and it wasn't tested that this saddle still joins the two states.", "r²SCAN+rVV10": 22.2, "r²SCAN": 8.1, "PBEsol": 22.1}]}, {"quantity": "the polarisation that reverses by the tetragonal structure, in μC/cm²", "methods_and_checks": ["DFT, from structures that the learned potential PET-MAD proposed. Each semilocal functional has its own relaxations, and any other method is a single point on those of r²SCAN+rVV10. The nearest checks against measurements follow, for r²SCAN+rVV10. The polarisation by the tetragonal route, against spontaneous ones inferred from Y-doped HfO2 films: 12% off on 3 values (mark 20%). This met our marks. That polarisation, against √3 times the remanent one of (111) HfO2 films with Ce, Y or Zr: 2.1 times as large on 5 values (mark 20%); the changes are 46% off; 2 of 2 go the right way. This missed our marks. A remanent value counts only the part of a film that is polar and switches."], "members": [{"member": "Hf0.5Zr0.5O2", "note": "Its own record lists a doubt. The cell that is listed as the polar phase is strongly distorted, and lies 25% of the way to the monoclinic phase.", "r²SCAN": 33.9, "PBEsol": 38.4, "LDA": 43.2}, {"member": "HfO2", "r²SCAN+rVV10": 52.1, "r²SCAN": 47.4, "PBEsol": 51.8, "LDA": 56.2}]}]}